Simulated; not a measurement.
{"formula": "CsLiAgCl3", "space_group": "Cmcm", "property": "effective masses", "method": {"name": "r²SCAN+rVV10 without spin–orbit coupling or phonons, as the bare bands' conductivity masses, averaged over each edge's carriers at 300 K", "program": "The DFT code and BoltzTraP2 26.3.1", "known_error": "In our tests against HSE06 with spin–orbit coupling, r²SCAN's mean masses were 8% off for the electrons of 12 semiconductors and 13% off for the holes of nine, which were mostly too light."}, "notes": ["A carrier's mass is the harmonic mean over directions.", "The distance to the next band is the least at one k-point, among the states within 0.1 eV of the edge.", "Values are capped at 50 mₑ. A heavier mass is only rough, and the interpolation's noise can make it far too light.", "The remaining notes are on the crystal's structure and ground state.", "r²SCAN+rVV10 puts Cu's and Ag's filled d levels too high, so such a compound's gap is typically 1 to 2 eV too narrow, and can close."], "values": {"electron_mass_mₑ": 0.44, "electron_masses_by_direction_mₑ": {"along a": 0.41, "along c": 0.45, "along b": 0.47}, "electron_density_of_states_mass_mₑ": 0.43, "effective_density_of_conduction_states_at_300_K_per_cm3": 7.2e+18, "conduction_bottom_at": "Γ", "distance_to_the_next_conduction_band_eV": 1.06, "hole_mass_mₑ": 1.4, "hole_masses_by_direction_mₑ": {"along a": 0.75, "along c": 1.4, "along b": "over 50"}, "hole_density_of_states_mass_mₑ": 4.8, "effective_density_of_valence_states_at_300_K_per_cm3": 2.7e+20, "valence_top_at": "Γ", "distance_to_the_next_valence_band_eV": 0.0}, "structure": {"cell": {"a": 7.068, "b": 12.524, "c": 7.02}, "sites": [["Cs", "4c", 0, 0.2396, 0.25], ["Li", "4c", 0, 0.5486, 0.25], ["Ag", "4c", 0, 0.9375, 0.25], ["Cl", "4c", 0, 0.734, 0.25], ["Cl", "8e", 0.2631, 0, 0]], "relaxed_in": "r²SCAN+rVV10", "starting_structure": "a calculated one from the Alexandria database"}, "ground_state": {"method": "r²SCAN+rVV10", "program": "dft", "energy_above_hull_meV_per_atom": 23, "magnetic_order": "none"}, "notes_on_the_results": {"notes": ["Holes, whose edge lies at Γ: 0.75 mₑ along a, 1.35 along c and 3500 along b, with a harmonic mean of 1.44. Their density-of-states mass, with all bands and valleys, is 4.83 mₑ. At the edge's own wavevector, the next band lies 0.02 eV lower. Among the states within 0.1 eV of the edge, that vertical distance falls to zero."]}, "run_times": {"this_property": ["r²SCAN+rVV10 single point with band energies, 5 runs (12 atoms, 36 k-points): from 5 s (bands at 39 k-points) to 20 s (bands at 320 k-points) on 16 vCPUs, summing to 59 s.", "r²SCAN+rVV10 single point with band energies (12 atoms, 36 k-points, bands at 1 k-point): 11 s on 4 vCPUs (Intel Xeon).", "BoltzTraP2, band interpolation and Boltzmann transport (12 atoms, 3 bands, 430 irreducible k-points): 4 s on 4 vCPUs (Intel Xeon).", "Together these used 17 vCPU-minutes."]}}